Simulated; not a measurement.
{"formula": "Li7AmO6", "space_group": "R3", "property": "effective masses", "method": {"name": "r²SCAN without spin–orbit coupling or phonons, as the bare bands' conductivity masses, averaged over each edge's carriers at 300 K", "program": "The DFT code and BoltzTraP2 26.3.1"}, "notes": ["A carrier's mass is the harmonic mean over directions.", "The distance to the next band is the least at one k-point, among the states within 0.1 eV of the edge.", "A density-of-states mass is that of one band with both spins which would hold as many carriers.", "The moments are held in their order, which a real crystal may have lost at 300 K. Another order, even of nearly the same energy, can halve or double a heavy mass.", "In reality an actinide's 5f bands are much changed by spin–orbit coupling and by correlation, which are left out, so the figures for any edge that is made of them are only a rough guide.", "Coordinates of k are in the reciprocal axes of the conventional cell.", "The remaining notes are on the crystal's structure and ground state.", "Nearly all the compounds of Am from which the hull is built are copies of like elements' compounds, so a missing competing phase is likelier than usual.", "A partly filled 5f shell has several states in r²SCAN, and a calculation can end in one that is up to 0.1 eV per atom above the lowest, with another gap and another ranking of the magnetic orders. In our tests against measurement, r²SCAN bound trivalent americium too weakly, by about 0.8 eV for each Am atom, and tetravalent by 0.4. So it can make americium divalent where it really isn't.", "r²SCAN puts the filled 5f levels of americium too high and the empty ones too low, so the real gap may be much wider than r²SCAN's, as it was by 1.5 to 2 eV in our tests of three dioxides.", "r²SCAN can choose the wrong magnetic order, or give one to a crystal that really has none."], "caution": "Some of these results are doubtful; see the notes after them.", "structure": {"cell": {"a": 5.613, "c": 15.301}, "sites": [["Li", "3a", 0, 0, 0], ["Li", "9b", 0.0048, 0.3865, 0.4699], ["Li", "9b", 0.012, 0.7258, 0.5665], ["Am", "3a", 0, 0, 0.3528], ["O", "9b", 0.0424, 0.6766, 0.1052], ["O", "9b", 0.0452, 0.3422, 0.934]], "relaxed_in": "r²SCAN", "starting_structure": "a guess, made by putting other elements into another crystal's structure, with its cell estimated from like compounds, by learned potentials and a fit to DFT's volumes"}, "values": {"electron_mass_mₑ": 2.4, "electron_masses_by_direction_mₑ": {"in the ab plane": 3.6, "along c": 1.5}, "electron_density_of_states_mass_mₑ": 1.6, "effective_density_of_conduction_states_at_300_K_per_cm3": 5e+19, "conduction_bottom_at": "zone-boundary point k = (0, 0, 1.5)", "distance_to_the_next_conduction_band_of_its_spin_eV": 0.52, "distance_to_the_conduction_bottom_of_the_other_spin_eV": 1.89, "hole_mass_mₑ": 12, "hole_masses_by_direction_mₑ": {"in the ab plane": 24, "along c": 6.2}, "hole_density_of_states_mass_mₑ": 15, "effective_density_of_valence_states_at_300_K_per_cm3": 1.5e+21, "valence_top_at": "near k = (0.1, 0.04, 0.26)", "distance_to_the_next_valence_band_of_its_spin_eV": 0.0, "distance_to_the_valence_top_of_the_other_spin_eV": 0.9}, "ground_state": {"method": "r²SCAN", "program": "dft", "energy_above_hull_meV_per_atom": 24, "magnetic_order": "ferromagnetic"}, "notes_on_the_results": {"notes": ["HSE06 puts the valence top at Γ, so the holes' masses may differ from these.", "The gap of these bands, 1.21 eV, is well under HSE06's, 2.80, so their edges may be other states than the real ones, or have other shapes.", "The remaining notes are on the crystal's structure and ground state.", "The ground state's moments on americium are the spins alone, without the orbital moments that spin–orbit coupling brings. The real moments on americium, and their order, may be quite different, or they may vanish."], "on_the_method": {"known_error": "We have no test on magnets or on bands as narrow as its holes', whose masses depend strongly on the functional, and whose real carriers often hop as small polarons."}}, "run_times": {"this_property": ["r²SCAN single point with band energies, 6 runs (14 atoms, 400 k-points, spin-polarised): from 23 s (bands at 1 k-point) to 69 s (bands at 305 k-points) on 16 vCPUs, summing to 3.6 min.", "BoltzTraP2, band interpolation and Boltzmann transport (14 atoms, 6 bands, 406 irreducible k-points): 7 s on 4 vCPUs (AMD EPYC).", "Together these used 58 vCPU-minutes."]}}